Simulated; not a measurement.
{"capacitor": "A film of polar (Pca2₁) Hf₀.₅Zr₀.₅O₂ (001), 8 cation planes thick, at the polar bulk's lattice, between Si-ended CoSi₂(001) electrodes", "model": "It's a periodic stack at 0 K, which starts as one domain with abrupt, coherent interfaces, though the search may move their outermost anions. One slab of the electrode joins the film's top to the next image's bottom, which shorts the capacitor. The cell's area is 26.4 Å², each plane has 2 of the film's cations, and the electrodes are strained onto it. The alloy is one ordered arrangement, with the same composition in every layer, so its gap can differ from a random alloy's. Unless a change is named, the film starts stoichiometric, with each face ending in half of a plane of O, one for each outermost cation. Polarisation is counted from the cubic fluorite's, with every O kept between its two planes of cations.", "method": "Plane-wave PAW DFT in VASP 6.6.1 at 520 eV, with 6 irreducible k-points, Gaussian smearing of 0.15 eV and no spin. For each face the learned potential PET-MAD proposed structures, from a basin-hopping search of the registry and the outermost atoms' places, at one orientation of the electrode. Where it found several low ones, they were ranked by three DFT steps each, in a film of 6 cation planes whose middle was held as in the bulk. The whole stack's atoms and its third cell vector were then relaxed in r²SCAN+rVV10, with PET-MAD proposing the steps. Every other method is a single point on that structure. A barrier is the distance from the Fermi level to the film's band edge, extrapolated to its outermost cations along the straight line of the electrostatic potential at its middle's atoms, whose slope is the field. In a polar (001) fluorite that line is fitted with a tail from each face, which falls to 31% a plane, so its field is the one that the middle would have without the faces' distortions. r²SCAN+rVV10's edges are those of a crystal that repeats the film's middle, on a Γ-centred mesh and without spin–orbit coupling. Each other method's edges are those, moved by its difference from r²SCAN+rVV10 in the bulk. r²SCAN+rVV10, PBEsol, LDA and RPBE, whose gaps are too small, are each self-consistent in the whole stack, as is TASK, whose gap is wider. The values with HSE06's edges keep r²SCAN+rVV10's potential and Fermi level in the stack. The polarisation is the Berry phase of the crystal that repeats the middle, and the displacement field adds the electrons' response to the film's field, by PBEsol's optical permittivity. A layer's offset is null where it lacks a fifth or more of the bulk's anions. A contact is a pair within 1.2 times the sum of its covalent radii, and isn't a bond where anions lie between two metals.", "known_errors": "These ideal interfaces miss our marks against measured ones, which are rough, oxidised and full of defects. Our 52 barriers with HSE06's edges are a mean of 0.6 eV (28%) off, counting three that we couldn't calculate as wholly wrong, and their changes between electrodes 0.47 eV (94%), with 71% of signs right. In GaN the Fermi level always came out too near the valence band, by up to 1.2 eV. In our own tests, HSE06 in the whole stack differed from its edges alone by a mean of 0.15 eV, and by up to 0.7 (25%). An electrode twice as thick moved two stacks' barriers by up to 0.07 eV (3%), and Quantum ESPRESSO matched VASP's PBEsol barriers to a mean of 0.01 eV (under 1%). The barriers' changes on switching also miss our mark. Eight are a mean of 0.7 eV (130%) from measured ones, which is worse than guessing no change. SrRuO₃'s screening length on BaTiO₃ is 2.1 and 3.4 times two measured ones. An electrode twice as thick moved two stacks' changes by 0.05 eV (14 and 10%). Faces of nearly the same energy can have very different barriers, and the search can miss a lower one. Between HfO₂, Hf₀.₅Zr₀.₅O₂ and ZrO₂ on one electrode, beyond the usual shift between those films, 30% of the barriers differed by over 0.25 eV (14% of their mean), and the worst by 2.5 eV, which can reverse the change on switching. So such a difference may come from the face that was found, and not from the film or electrode.", "numerical_checks": "The relaxation took 5 DFT points, and left a largest force of 0.021 eV/Å. With the faces' tails fitted, r²SCAN+rVV10's voltage across the film, as the top's barrier less the bottom's, is -0.04 V, where a plain line gives -0.10. A single point with spin ended with no moment over 0.05 µB. A finer k-mesh moves PBEsol's barriers by up to 0.013 eV (0.3% of its gap), and the voltage across the film from -0.017 to -0.009 V.", "doubts": ["The electrode is strained by up to 5.1%."], "the_film's_bulk": {"lattice": "stress-free", "atoms_in_its_cell": 12, "that_cell's_r²SCAN+rVV10_edges_A": [5.245, 5.035, 5.057], "angles_deg": [90.0, 90.0, 90.0], "gaps_eV": {"r²SCAN+rVV10": 4.59, "PBEsol": 4.03, "LDA": 3.97, "RPBE": 4.14, "TASK": 5.33, "HSE06": 5.75}, "the_polar_phase's_r²SCAN+rVV10_polarisation_across_the_film_uC_per_cm2": 54.7, "its_PBEsol_optical_permittivity": 5.22}, "the_electrodes": {"crystal": "fluorite-type CoSi₂", "face": "Si-ended CoSi₂(001)", "r²SCAN+rVV10_bulk_a_b_c_A": [5.307, 5.307, 5.307], "principal_strains_to_fit_the_film_percent": [-1.2, -5.1], "atomic_planes": 7, "atoms_in_its_first_plane": {"Si": 4}}, "on_switching": {"about": "The downward state is the upward one inverted. Each polarity has its own lowest interfaces, so these include any change in their bonding or registry, which a real electrode may not follow. The effective screening length is ε₀ times the barrier's change over the displacement field's, and is negative where that bonding outweighs the imperfect screening.", "either_electrode": {"electron_barrier_with_the_polarisation_pointing_away_less_towards_it_eV": {"r²SCAN+rVV10": 0.04, "PBEsol": 0.02, "LDA": 0.0, "RPBE": 0.02, "TASK": 0.0, "the_methods_agree_in_sign": "too close to tell", "PBEsol_on_a_finer_k-mesh": 0.01}, "r²SCAN+rVV10_effective_screening_length_A": 0.003}}, "polarised_upwards": {"outcome": "It stays polar, with 101% of the bulk's polarisation across its middle.", "between_the_outermost_cation_planes_A": 17.71, "barriers_at_the_bottom_and_top_eV": {"HSE06's edges on r²SCAN+rVV10's line-up": {"for_electrons": [1.97, 1.93], "for_holes": [3.77, 3.81]}, "r²SCAN+rVV10": {"for_electrons": [1.55, 1.51], "for_holes": [3.03, 3.07]}, "PBEsol": {"for_electrons": [1.3, 1.28], "for_holes": [2.71, 2.73]}, "LDA": {"for_electrons": [1.22, 1.21], "for_holes": [2.75, 2.75]}, "RPBE": {"for_electrons": [1.37, 1.35], "for_holes": [2.75, 2.78]}, "TASK": {"for_electrons": [1.88, 1.88], "for_holes": [3.43, 3.43]}, "PBEsol_on_a_finer_k-mesh": {"for_electrons": [1.29, 1.28], "for_holes": [2.73, 2.74]}}, "upward_field_in_the_film_MV_per_cm": {"r²SCAN+rVV10": -0.2, "PBEsol": -0.1, "LDA": 0.0, "RPBE": -0.1, "TASK": 0.0}, "r²SCAN+rVV10_in_the_middle": {"upward_polarisation_of_its_structure_at_no_field_uC_per_cm2": 55.1, "upward_displacement_field_uC_per_cm2": 55.0, "strain_across_the_film_percent": 0.0}, "r²SCAN+rVV10_cation_planes_from_the_bottom": {"height_A": [0.0, 2.52, 5.05, 7.58, 10.11, 12.64, 15.15, 17.71], "cations'_offset_above_their_layer's_anions_A": [null, 0.29, 0.29, 0.29, 0.29, 0.3, 0.28, null], "that_offset_in_the_bulk_A": [0.29, 0.29, 0.29, 0.29, 0.29, 0.29, 0.29, 0.29], "states_at_the_Fermi_level_per_eV_and_cation": [0.052, 0.0058, 0.00021, 1.5e-05, 2.8e-05, 0.00037, 0.0048, 0.14], "cations'_mean_Bader_charge_e": [2.58, 2.67, 2.67, 2.67, 2.67, 2.67, 2.66, 2.3]}, "r²SCAN+rVV10_interfaces": {"bottom": {"outermost_cations_to_the_electrode's_first_plane_A": 2.85, "that_plane's_buckling_A": 0.09, "outermost_non-metals'_heights_beyond_those_cations_A": {"O": [1.22, 1.22]}, "contacts_from_the_film_to_the_electrode": [{"pair": "O–Si", "per_nm2": 7.6, "shortest_and_mean_A": [1.68, 1.68]}, {"pair": "Zr–Si", "per_nm2": 7.6, "shortest_and_mean_A": [3.15, 3.25]}, {"pair": "Hf–Si", "per_nm2": 11.4, "shortest_and_mean_A": [3.2, 3.32]}], "Bader_charge_of_the_electrode's_nearer_half_e_per_nm2": 4.18, "outermost_non-metals'_mean_Bader_charges_e": {"O": -1.5}, "search": "Of 192 structures relaxed on PET-MAD, no other was distinct and low enough to try in DFT."}, "top": {"outermost_cations_to_the_electrode's_first_plane_A": 2.31, "that_plane's_buckling_A": 0.07, "outermost_non-metals'_heights_beyond_those_cations_A": {"O": [0.62, 0.62]}, "contacts_from_the_film_to_the_electrode": [{"pair": "O–Si", "per_nm2": 7.6, "shortest_and_mean_A": [1.73, 1.73]}, {"pair": "Hf–Si", "per_nm2": 15.1, "shortest_and_mean_A": [2.82, 2.96]}, {"pair": "Zr–Si", "per_nm2": 15.1, "shortest_and_mean_A": [2.83, 2.93]}], "Bader_charge_of_the_electrode's_nearer_half_e_per_nm2": 1.59, "outermost_non-metals'_mean_Bader_charges_e": {"O": -1.49}, "search": "PET-MAD relaxed 192 structures, and DFT tried 3. In J/m² over the chosen one they had 0.00, 0.24, 0.01 in r²SCAN+rVV10, roughly, and 0.00, 0.15, 0.22 on PET-MAD."}}, "r²SCAN+rVV10_structure": {"formula": "O32Zr8Hf8Si16Co6", "cell_A": [[0.002, 5.035, 0.0], [-5.245, 0.0, 0.0], [-2.508, -0.052, 31.048]], "atoms_x_y_z_A": "Si -3.80 3.84 -5.60; Si -1.17 3.84 -5.59; Si -1.17 1.31 -5.55; Si -3.79 1.33 -5.55; Co -5.11 2.62 -4.14; Co -2.49 0.03 -4.14; Si -1.28 3.74 -2.89; Si -3.91 3.96 -2.89; Si -3.62 1.46 -2.81; Si -1.00 1.19 -2.80; O -4.02 3.97 -1.22; O -1.39 3.70 -1.22; Zr -2.79 2.64 -0.01; Hf -0.16 4.94 0.01; O -1.90 0.93 0.67; O -4.53 1.62 0.68; O -3.87 4.00 1.26; O -1.22 3.60 1.26; Zr -2.45 4.99 2.52; Hf -5.07 2.63 2.52; O -3.31 1.66 3.20; O -0.68 0.93 3.22; O -4.03 4.01 3.78; O -1.38 3.61 3.78; Zr -2.79 2.63 5.05; Hf -0.16 4.97 5.05; O -1.93 0.91 5.72; O -4.56 1.64 5.75; O -3.86 4.00 6.31; O -1.21 3.60 6.31; Zr -2.45 4.98 7.58; Hf -5.07 2.64 7.58; O -3.31 1.67 8.25; O -0.68 0.93 8.28; O -4.02 4.01 8.84; O -1.38 3.60 8.84; Zr -2.79 2.62 10.11; Hf -0.17 4.97 10.11; O -1.94 0.90 10.77; O -4.56 1.64 10.79; O -3.86 4.00 11.37; O -1.22 3.59 11.38; Hf -5.06 2.64 12.63; Zr -2.44 4.97 12.64; O -3.29 1.68 13.27; O -0.66 0.92 13.30; O -4.00 4.01 13.91; O -1.36 3.59 13.91; Zr -2.79 2.59 15.15; Hf -0.17 4.98 15.15; O -1.94 0.88 15.77; O -4.56 1.66 15.81; O -3.88 4.01 16.47; O -1.23 3.58 16.48; Hf -5.00 2.74 17.69; Zr -2.38 4.85 17.73; O -0.99 1.23 18.33; O -3.63 1.35 18.33; Si -1.04 3.77 19.98; Si -3.70 3.78 19.99; Si -1.05 1.25 20.05; Si -3.64 1.24 20.06; Co -2.36 2.51 21.30; Co -4.99 0.03 21.31; Si -1.05 3.79 22.73; Si -3.67 3.78 22.73; Si -3.67 1.27 22.76; Si -1.05 1.27 22.76; Co -4.99 2.53 24.12; Co -2.36 0.01 24.12"}}, "run_times": ["r²SCAN+rVV10 relaxation of the film's bulk crystal in VASP (12 atoms): 974 s on 32 vCPUs (AMD EPYC).", "r²SCAN+rVV10, PBEsol, LDA, RPBE, TASK band edges of the film's bulk crystal in VASP (12 atoms): 110 s on 32 vCPUs (AMD EPYC).", "HSE06 band edges of the film's bulk crystal in VASP (12 atoms): 2,856 s on 32 vCPUs (AMD EPYC).", "r²SCAN+rVV10 Berry phases and PBEsol optical permittivity of the film's bulk crystal in VASP (12 atoms): 1,084 s on 32 vCPUs (AMD EPYC).", "r²SCAN+rVV10 relaxation of an electrode's bulk crystal in VASP (12 atoms): 708 s on 16 vCPUs (AMD EPYC).", "search for an interface's structure with the learned potential PET-MAD, 2 runs (46 atoms): 319 to 328 s each on 32 vCPUs (AMD EPYC).", "first relaxation of a capacitor with the learned potential PET-MAD, 4 runs (58 to 70 atoms): 21 to 22 s each on 8 vCPUs (AMD EPYC).", "r²SCAN+rVV10 relaxation of a capacitor in VASP, with steps from PET-MAD, 4 runs (58 to 70 atoms): 584 to 1,420 s each on 32 vCPUs (AMD EPYC, Intel Xeon).", "r²SCAN+rVV10 single point of a capacitor in VASP, with Bader charges by critic2 (70 atoms): 522 s on 32 vCPUs (AMD EPYC).", "PBEsol, LDA, RPBE single points of a capacitor in VASP (70 atoms): 490 s on 32 vCPUs (AMD EPYC).", "PBEsol single point of a capacitor in VASP (70 atoms): 251 s on 32 vCPUs (AMD EPYC).", "r²SCAN+rVV10 single point of a capacitor with spin in VASP (70 atoms): 1,090 s on 32 vCPUs (Intel Xeon).", "TASK single point of a capacitor in VASP (70 atoms): 278 s on 32 vCPUs (AMD EPYC).", "r²SCAN+rVV10 band edges and Berry phase of a crystal that repeats the film's middle in VASP (12 atoms): 87 s on 32 vCPUs (AMD EPYC)."]}